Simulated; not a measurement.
{"formula": "Ta4Nb5In", "space_group": "P4/mmm", "property": "electric field gradients and quadrupole couplings", "method": {"name": "r²SCAN", "program": "dft", "known_error": "In our tests on 74 crystals, 83 quadrupole couplings of various elements lay typically 10% from the measured ones, and within 25% four times in five, though small ones can be far off."}, "notes": ["The gradients are for atoms at rest. Vzz is the tensor's principal value of largest size. A coupling is the size of eQVzz/h, for the isotope's tabulated quadrupole moment Q (Stone, IAEA, INDC(NDS)-0833, 2021). A site's number counts its element's sites in the structure's order.", "Spin–orbit coupling is left out, which can move the gradients at and beside Ta and In. In our tests it moved some heavy elements' by next to nothing, and Bi's in Bi₂Se₃ by over half."], "values": {"sites": {"Ta1": {"Vzz_1e21_V_per_m2": -5.7, "asymmetry": 0.0, "isotope": "181Ta", "quadrupole_coupling_size_MHz": 437, "highest_NQR_line_MHz": 93.7}, "Ta2": {"Vzz_1e21_V_per_m2": 11.2, "asymmetry": 0.0, "isotope": "181Ta", "quadrupole_coupling_size_MHz": 858, "highest_NQR_line_MHz": 184}, "Nb1": {"Vzz_1e21_V_per_m2": 1.14, "asymmetry": 0.0, "isotope": "93Nb", "quadrupole_coupling_size_MHz": 8.82, "highest_NQR_line_MHz": 1.47}, "Nb2": {"Vzz_1e21_V_per_m2": -1.2, "asymmetry": 0.0, "isotope": "93Nb", "quadrupole_coupling_size_MHz": 9.3, "highest_NQR_line_MHz": 1.55}, "Nb3": {"Vzz_1e21_V_per_m2": 0.97, "asymmetry": 0.0, "isotope": "93Nb", "quadrupole_coupling_size_MHz": 7.54, "highest_NQR_line_MHz": 1.26}, "In": {"Vzz_1e21_V_per_m2": -2.68, "asymmetry": 0.0, "Vzz_axis": "along c (towards a neighbouring Ta)", "isotope": "115In", "quadrupole_coupling_size_MHz": 50.0, "highest_NQR_line_MHz": 8.33}}}, "structure": {"cell": {"a": 3.356, "c": 16.293}, "sites": [["Ta", "2g", 0, 0, 0.0984], ["Ta", "2g", 0, 0, 0.2995], ["Nb", "1c", 0.5, 0.5, 0], ["Nb", "2h", 0.5, 0.5, 0.2015], ["Nb", "2h", 0.5, 0.5, 0.393], ["In", "1b", 0, 0, 0.5]], "relaxed_in": "r²SCAN", "starting_structure": "a calculated one from the Alexandria database"}, "ground_state": {"method": "r²SCAN", "program": "dft", "energy_above_hull_meV_per_atom": 37, "magnetic_order": "none"}, "notes_on_the_results": {"notes": ["By Löwdin's projections, In's p orbital along the axis of Vzz holds 0.87 electrons, and the two across it 0.80 each on average. These counts move charge from anions to cations, so they compare only between sites with like neighbours, and to about 0.03 electron. In our tests an imbalance of under 0.2 electron followed the gradient poorly.", "At Ta1, Ta2, Nb1, Nb2 and Nb3, a coarser mesh of k-points may change the gradient by up to a quarter, or by 0.04 × 10²¹ V/m² where it is small."]}, "run_times": {"this_property": ["r²SCAN single point with electric field gradients (10 atoms, 2,166 k-points): 15 s on 16 vCPUs (AMD EPYC).", "r²SCAN single point with electric field gradients (10 atoms, 1,024 k-points): 29 s on 4 vCPUs (AMD EPYC).", "r²SCAN single point (10 atoms, 484 k-points): 31 s on 4 vCPUs (AMD EPYC).", "Together these used 8.0 vCPU-minutes."]}}